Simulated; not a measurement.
{"formula": "Sc4MgZn5", "space_group": "P4/mmm", "property": "orbital make-up of the electronic states", "method": {"name": "r²SCAN, with Löwdin's projections of the states", "program": "our DFT code", "known_error": "In our tests on 61 crystals, our DFT code and VASP agreed within 0.05 eV on a centre and 1 point on a share nine times in ten, but another choice of orbitals often changes a share by 10 to 60% of itself, and typically moves a centre by 0.1 eV, or by 0.3 for an early metal's d and 0.7 for a metal's p."}, "notes": ["Our DFT code projects the states on free atoms' orbitals, made orthogonal by Löwdin's method, and our own script averages over energy, so counts and shares are approximate.", "A shell's centre is the mean energy of the middle 80% of its filled states, over all its element's atoms, and its marks are the means around their 10% and 90% points. Its count includes its share of the bonds, so a formally empty shell has one too.", "In our tests against measurement (in arXiv:1505.05245 and arXiv:2007.11150), r²SCAN put the d states of Zn and Cd 1.6 to 3.2 eV too high.", "Energies are from the Fermi level, and states are counted down to −17 eV. A shell may have gaps between its marks, so its centre is a mean and needn't be a level. Weight in a distant band can pull a mark far out, and the centre too.", "Densities of states are of both spins, and are converged to about 5%, except beside narrow peaks and in dips. Those at the Fermi level are averaged over about 0.1 eV, so beside a steep edge they take in its tail.", "The rest of the states lies in shells that aren't named, such as most elements' outer s, or in no orbital, as between the atoms. Most metals' empty p shells aren't projected on, so their neighbours' counts and shares take in part of that weight.", "The d shell of Sc is wide enough to take in part of the neighbours' states, so its weight in the filled states and at the Fermi level can be too high."], "structure": {"cell": {"a": 3.317, "c": 16.591}, "sites": [["Sc", "2g", 0, 0, 0.199], ["Sc", "2g", 0, 0, 0.3993], ["Mg", "1a", 0, 0, 0], ["Zn", "1d", 0.5, 0.5, 0.5], ["Zn", "2h", 0.5, 0.5, 0.0992], ["Zn", "2h", 0.5, 0.5, 0.3002]], "relaxed_in": "r²SCAN", "starting_structure": "a calculated one from the Alexandria database"}, "values": {"filled_shells": {"Sc 3d": {"electrons_per_atom": 2.2, "centre_eV": -1.63, "lower_mark_eV": -4.7, "upper_mark_eV": -0.2}, "Zn 3d": {"electrons_per_atom": 9.9, "centre_eV": -7.36, "lower_mark_eV": -7.6, "upper_mark_eV": -7.1}}, "states_at_the_fermi_level_per_eV_per_atom": 0.65, "mean_states_per_eV_per_atom_in_ranges_from_the_fermi_level": {"−1.5 to 0 eV": 0.58, "−0.3 to 0 eV": 0.54, "0 to 0.3 eV": 0.69, "0 to 1.5 eV": 0.74}, "shares_at_the_fermi_level_percent": {"Sc 3d": 74, "Zn 3d": 1, "the rest": 25}, "states_at_the_fermi_level_per_eV_per_atom_of_its_element": {"Sc 3d": 1.2, "Zn 3d": 0.017}}, "ground_state": {"method": "r²SCAN", "program": "our DFT code", "energy_above_hull_meV_per_atom": 31, "magnetic_order": "none"}, "notes_on_the_results": {"notes": ["Within 1.5 eV of the Fermi level the density of states, per eV and atom and averaged over about 0.1 eV, is highest (1.05) at +1.35 eV. Within 1.5 eV of the Fermi level it is lowest (0.46) at +0.70 eV."]}, "run_times": {"this_property": ["Our DFT code, r²SCAN single point with density of states (10 atoms, 363 k-points, 1,600-point k-mesh for the density of states): 18 s on 16 vCPUs (AMD EPYC)."]}}